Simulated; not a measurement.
{"formula": "NaFeZr2F11", "space_group": "C2/m", "property": "surface energy and band edges", "of": {"face": "(1 1 -1)", "terminations": ["F, with NaF at 0.41 Å and F at 1.19 Å beneath it as cut", "F, with F at 1.19 Å beneath it as cut"]}, "method": {"name": "r²SCAN+U (U = 2.5 eV on Fe) on a slab", "program": "dft"}, "notes": ["The cut isn't flat, but goes round some atoms.", "The cut breaks 9.0 Na–F (2.20 to 2.74 Å), 4.5 Fe–F (2.11 Å) and 2.3 Zr–F (2.10 Å) bonds per nm², for the two new faces together.", "The slab's two sides differ, so its energy and stress are their means, and any pair of numbers is in the order of the terminations.", "In the slab's middle, the orbitals that have a U started from the crystal's own filling. Near its faces they went on from a thinner slab's, which had started from that too. The free atoms were slightly shaken. The outer ions' other fillings weren't searched, and one may lie lower.", "The slab is bare and stoichiometric. A learned potential (PET-OMat) chose its cut and starting positions, from which r²SCAN+U relaxed it, with its middle held.", "The remaining notes are on the crystal's structure and ground state.", "In our tests on five chlorides and bromides, the gap in r²SCAN with a U was up to 1.5 eV too narrow. We have tested no fluoride, whose gap may be several eV too narrow.", "r²SCAN+U can choose the wrong magnetic order, or give one to a crystal that really has none."], "caution": "Some of these results are doubtful; see the notes after them.", "structure": {"cell": {"a": 9.152, "b": 6.764, "c": 7.823, "beta": 116.49}, "sites": [["Na", "2a", 0, 0, 0], ["Fe", "2c", 0, 0, 0.5], ["Zr", "4i", 0.4948, 0, 0.7654], ["F", "2d", 0, 0.5, 0.5], ["F", "4g", 0, 0.3294, 0], ["F", "4i", 0.2457, 0, 0.6514], ["F", "4i", 0.267, 0, 0.1068], ["F", "8j", 0.0188, 0.2078, 0.3094]], "relaxed_in": "r²SCAN+U (U = 2.5 eV on Fe)", "starting_structure": "a measured one from the Crystallography Open Database", "slab": {"atoms": 90, "thickness_A": 29.4, "surface_cell": {"a": 5.69, "b": 7.85, "gamma": 81.7}}}, "values": {"mean_surface_energy_J_per_m2": null, "ionisation_energy_eV": null, "electron_affinity_eV": null}, "ground_state": {"method": "r²SCAN+U", "program": "dft", "energy_above_hull_meV_per_atom": 3, "magnetic_order": "antiferromagnetic", "kind_of_order_is_decided_in_this_method": false}, "notes_on_the_results": {"notes": ["Those differ slightly, which adds to the error of any difference between the runs, and can by itself fail a check.", "More than 3.5 Å below the face, neighbouring atoms move 0.5 Å against each other as the slab relaxes, so it may no longer be a piece of this crystal. So its figures are unreliable, and none is given as a value.", "The remaining notes are on the crystal's structure and ground state.", "The magnetic order is undecided, since the lowest states are too close to rank with confidence.", "The gap depends on the order: in r²SCAN+U and on the same k-points, another state, with a net moment of 4.0 μB per formula unit, has a gap that is 0.05 eV narrower."], "on_the_method": {"known_error": "None applies, since it gives no value."}}, "run_times": {"this_property": ["The learned potential PET-OMat, first guess at the structure, which DFT may not use (30 atoms): 13 s on 4 vCPUs (AMD EPYC).", "The learned potential PET-OMat, screening and relaxations of candidate slabs, 4 runs: from 79 s (at most 96 atoms, 1 face) to 9.2 min (at most 96 atoms, 8 faces) on 16 vCPUs (AMD EPYC), summing to 21 min.", "r²SCAN+U relaxation in a fixed cell, with its SCF unconverged, 2 runs (spin-polarised, cell with vacuum): 16 min (60 atoms, 9 k-points) and 54 min (90 atoms, 4 k-points, 2 steps) on 16 vCPUs (Intel Xeon).", "r²SCAN+U relaxation in a fixed cell, 2 runs (spin-polarised, cell with vacuum): 34 min (60 atoms, 9 k-points, 8 steps) and 4.2 h (90 atoms, 4 k-points, 10 steps) on 32 vCPUs (Intel Xeon).", "r²SCAN+U single point, 11 runs (spin-polarised): from 14 s (30 atoms, 24 k-points) to 7.7 min (90 atoms, 12 k-points, cell with vacuum) on 16 vCPUs, summing to 25 min.", "r²SCAN+U relaxation in a fixed cell, 7 runs (spin-polarised): from 45 s (30 atoms, 24 k-points, 6 steps) to 9.7 min (90 atoms, 9 k-points, cell with vacuum, 8 steps) on 16 vCPUs, summing to 33 min.", "r²SCAN+U single point with band energies, 4 runs (spin-polarised): from 10 s (30 atoms, 20 k-points, bands at 1 k-point) to 9.6 min (90 atoms, 12 k-points, bands at 29 k-points, cell with vacuum) on 16 vCPUs (Intel Xeon), summing to 18 min.", "r²SCAN+U single point, with its SCF unconverged (90 atoms, 12 k-points, spin-polarised, cell with vacuum): 88 min on 16 vCPUs (Intel Xeon).", "r²SCAN+U single point (90 atoms, 12 k-points, spin-polarised, cell with vacuum): 37 min on 32 vCPUs (Intel Xeon).", "HSE06 single point with band energies (30 atoms, 12 k-points, bands at 3 k-points, spin-polarised): 74 s on 16 vCPUs (Intel Xeon).", "HSE06 single point, with its SCF unconverged (60 atoms, 6 k-points, spin-polarised, cell with vacuum): 15 min on 16 vCPUs (Intel Xeon).", "HSE06 single point (60 atoms, 6 k-points, spin-polarised, cell with vacuum): 2.4 h on 16 vCPUs (Intel Xeon).", "Together these used 283 vCPU-hours.", "These runs were for 4 cuts of its faces together."]}}